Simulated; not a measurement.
{"formula": "HfZrO4", "space_group": "P2_1", "property": "point defect", "of": {"defect": "H on O's site", "site": ["O", "2a", 0.428, 0.1387, 0.3662]}, "method": {"name": "HSE06 supercell at one k-point, with the atoms relaxed from where r²SCAN left them after a search in PBEsol, and corrected for its size, with r²SCAN's changes of energy in a larger supercell of 192 atoms", "program": "VASP 6.6.1, with our DFT code for the band gap and the permittivities, and pydefect 0.10.1 for the correction", "known_error": "This sort of defect wasn't checked systematically, but donors' levels deeper than 0.1 eV were 0.3 eV from measured ones on average, and anion vacancies' 0.5 eV; those tests had no larger supercell and no relaxation in the hybrid. This method failed a later check on impurities of many sorts, though it would have passed without the cases in Ge. It missed 11 of 52 measured levels, and we allowed at most a fifth. With each missed one put at a band edge, it was off by 17% of the gap on average, and a guess of mid-gap by 24%. That leaves out 54 more, which it hadn't settled or hadn't been run for. Of the 33 in hosts other than Ge it missed 2, and was off by 9%, against that guess's 24%."}, "notes": ["The study in r²SCAN has these doubts. A charge more negative than −1 would be unusual for this defect, and isn't counted. Its last electrons may be trapped on the host's atoms beside it. Whether a charge more negative than −1 is stable isn't known, since that turns on an energy that this method can't give. The hybrid started only from its structures, so a level beside a charge of −2 isn't settled here either.", "Only the nearest neighbours are listed, so longer bonds may be left out. An element's sites are numbered in the order in which the structure lists them.", "The remaining notes are on the crystal's structure and ground state.", "The gap in r²SCAN is typically 20 to 30% too narrow, by our tests."], "caution": "Some of these results are doubtful; see the notes after them.", "values": {"host_band_gap_eV": 5.74, "stable_charges": [1, -1], "further_charges_may_be_stable": true, "transition_levels": [{"charges": "+1/-1", "above_valence_band_eV": 4.96, "below_conduction_band_eV": 0.78}]}, "structure": {"cell": {"a": 5.051, "b": 5.078, "c": 5.267, "beta": 90.03}, "sites": [["Hf", "2a", 0.2324, 0, 0.032], ["Zr", "2a", 0.2341, 0.5011, 0.4687], ["O", "2a", 0.0367, 0.2498, 0.7327], ["O", "2a", 0.0386, 0.7501, 0.7709], ["O", "2a", 0.428, 0.1387, 0.3662], ["O", "2a", 0.4338, 0.6433, 0.133]], "relaxed_in": "r²SCAN", "starting_structure": "an ordered model of a disordered alloy, made by putting other elements into a structure from the Materials Project or the Crystallography Open Database and relaxing it with the learned potential PET-OMat"}, "ground_state": {"method": "r²SCAN", "program": "our DFT code", "energy_above_hull_meV_per_atom": 19, "magnetic_order": "none"}, "notes_on_the_results": {"notes": ["Charges from +1 to −3 were calculated, in a supercell of 96 atoms whose images lie 10.5 Å apart. There, at one mean-value k-point, away from Γ, VASP relaxed 77 defect structures with PBEsol, and then, with r²SCAN, the best at each charge that the defect held. A relaxation stops, often at its first step in the second functional, once it is predicted to gain under 4 meV more in the first or 8 meV in the second, and that gain is counted. One that runs out of steps may have up to 50 meV left. The size correction (after Kumagai and Oba) uses a static permittivity of 20 to 26 by axis. Each of three sites of O had its own search through the charges. The numbers here are for the site O3, on which the defect costs least in r²SCAN, to within 0.05 eV, at a charge of 0. Of the four sites that O has, only three were calculated.", "VASP then relaxed the perfect cell and five of the defect's structures in HSE06, on the same lattice. The perfect cell's atoms moved by up to 0.03 Å, which gained 0.05 eV, and the defect's structures were given the same moves beforehand. The valence-band top is the perfect cell's highest level, moved by r²SCAN's step from its k-point to the true top. The gap of 5.74 eV is HSE06's by our DFT code on r²SCAN's structure, plus the 0.03 eV by which relaxing widened it at the cell's k-point. These values leave out spin–orbit coupling, which narrows the ground state's gap by 0.03 eV.", "With r²SCAN, VASP also relaxed the states that are stable or nearly so in a larger supercell, of 192 atoms whose images lie 14.3 Å apart, and corrected them likewise. That changed their energies by 0.00 eV at +1, +0.01 eV at 0, +0.02 eV at −1, +0.03 eV at −2 and +0.04 eV at −3. HSE06 wasn't run in that cell, and its energies at those charges are given the same changes.", "As the Fermi level rises through the gap, the defect's charge seems to go from +1 to −1, then −2, then −3. (+1/−1) lies 4.96 eV above the valence-band top and 0.78 eV below the conduction-band bottom. It takes more than one electron at once, but there the charge 0 lies 0.01 eV higher, so near that a negative U isn't shown. (−1/−2) isn't settled, and came out 5.20 eV above the valence-band top and 0.54 eV below the conduction-band bottom. (−2/−3) isn't settled, and came out 5.52 eV above the valence-band top and 0.22 eV below the conduction-band bottom.", "Counting from the valence-band top, the study from r²SCAN's energies, in HSE06's gap of 5.71 eV on r²SCAN's structure, has (+1/0) at 4.83 eV; (0/−1) at 4.83 eV; (−1/−2) at 5.11 eV; (−2/−3) at 5.47 eV. Not all of that study's levels are settled.", "At a charge of +1, it has 2 Zr at 2.13 to 2.22 Å, 1 Hf at 2.27 Å and 1 O at 2.45 Å, where O had 2 Zr at 2.04 to 2.14 Å, 1 Hf at 2.14 Å and 1 O at 2.53 Å. At a charge of −1, it has 2 Zr at 2.02 to 2.05 Å, 1 Hf at 2.34 Å and 1 O at 2.47 Å, where O had 2 Zr at 2.04 to 2.14 Å and 1 Hf at 2.14 Å, and lies 0.5 Å off the site. At a charge of −2, with one unpaired electron and 61% of the atoms' spin on one Zr, it has 2 Zr at 1.99 to 2.06 Å and 1 Hf at 2.11 Å, where O had 2 Zr at 2.04 to 2.14 Å and 1 Hf at 2.14 Å, and lies 0.5 Å off the site. At a charge of −3, it has 2 Zr at 1.98 to 2.08 Å and 1 Hf at 2.06 Å, where O had 2 Zr at 2.04 to 2.14 Å and 1 Hf at 2.14 Å, and lies 0.5 Å off the site.", "The defect's own relaxation in HSE06 gained 0.01 eV at +1, 0.03 eV at 0, 0.02 eV at −1, 0.04 eV at −2 and 0.03 eV at −3.", "The following capture's numbers are only for information, and aren't settled, since one of its two states isn't counted as stable. At a charge of −1 the defect can capture a hole from the valence-band top, which frees 4.95 eV. The atoms then move, by 2.8 amu^½ Å in mass-weighted distance, and give 0.96 eV to phonons, so the emission peaks at 3.99 eV. Of that relaxation, 0.30 eV is the correction for the cell's size, mostly for the ions' polarisation beyond it. The motion and its forces are only those within the cell. By the forces that set off that motion, the phonons' mean energy is 60 meV, and so the Huang–Rhys factor is 16. That makes the band 0.57 eV wide at half its height in the cold, and 0.62 eV at 300 K. The two states' parabolas cross 4.2 eV up, which is the classical barrier to capture without light. Any error in HSE06's gap passes into these energies. This capture is at the level (0/−1), 4.95 eV above the valence-band top and 0.78 eV below the conduction-band bottom. That isn't among the levels above, since the state at a charge of 0 misses being stable by 0.01 eV where it comes nearest. In that state, with one unpaired electron and 61% of the atoms' spin on one Zr, it has 2 Zr at 2.07 to 2.13 Å, 1 Hf at 2.27 Å and 1 O at 2.43 Å, where O had 2 Zr at 2.04 to 2.14 Å, 1 Hf at 2.14 Å and 1 O at 2.53 Å.", "That near the conduction-band bottom, and at so high a charge, (−2/−3) may not lie in the gap at all, given the error of the correction for the cell's size.", "The levels on the other sites are only for information, and are from r²SCAN's energies in the first supercell, counted from HSE06's valence-band top. On O1 it costs 0.12 eV more in mid-gap, and has (+1/0) at 4.75 eV; (0/−1) at 4.81 eV; (−1/−2) at 5.17 eV; (−2/−3) at 5.37 eV. On O2 it costs 0.21 eV more in mid-gap, and has (+1/−1) at 4.75 eV.", "HSE06 often makes so wide a gap too narrow, by a few tenths of an eV or, in the widest, by over 2 eV, so levels may lie further from one edge or both than is given, and one just inside the true gap may be missed.", "The functionals r²SCAN, HSE06 and DD-RSH-CAM agree that this defect can turn positive (a donor level) or negative (an acceptor level), but not on its charges: in r²SCAN and DD-RSH-CAM it is stable at a charge of +1, 0 and −1; in HSE06 at +1 and −1. A level counts here however deep it is, and needn't dope the crystal. Further charges may be stable in each. Of the levels that can be compared, (+1/0) differs most: r²SCAN and DD-RSH-CAM put it 85% and 83% of the way up their gaps, and differ by 2% of the gap. These results aren't independent: each hybrid starts from r²SCAN's structures and spins and tries no other charge, and r²SCAN takes HSE06's band edges."]}, "run_times": {"this_property": ["Our DFT code, r²SCAN single point (12 atoms, 90 k-points): 17 s on 4 vCPUs (Intel Xeon Platinum 8488C).", "Our DFT code, HSE06 single point with band energies (12 atoms, 36 k-points, bands at 9 k-points): 2.0 min on 16 vCPUs (AMD EPYC).", "Our DFT code, r²SCAN single point with band energies (12 atoms, 128 k-points, bands at 4 k-points): 21 s on 4 vCPUs (Intel Xeon).", "Our DFT code, r²SCAN DFPT Γ-point phonons, permittivity and Born charges with their ground state (12 atoms, 90 k-points, further k-points of its own for the field's response): 1.8 min on 4 vCPUs (Intel Xeon 6975P-C).", "pydefect, finite-size charge corrections, 87 runs: 1 to 6 s each on 4 vCPUs, summing to 3.5 min.", "Its runs, timed or not, include those on the perfect crystal, and the semilocal search for the defect's structures."]}}